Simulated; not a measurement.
{"formula": "WSi", "space_group": "P4/nmm", "property": "relaxed structure and formation energy", "method": {"name": "r²SCAN", "program": "our DFT code", "known_error": "On alloys and other crystals with few anions or none in our tests, it missed measured formation enthalpies by 0.05 eV per atom and volumes by 1.5% on average. Its competing phases and elements may have used one too. Put on one zero, their energies agreed within 0.13 meV per atom in nine of ten, but about one magnetic run in fifty ended in another state."}, "notes": ["A learned potential took the relaxation's first steps, and DFT finished it. No distortion of lower symmetry was looked for, except any that an order of spins or orbitals brings, so the crystal may be unstable against one.", "The values with spin–orbit coupling rest on a further run, with no atom moved. All the others leave it out. In our tests on six compounds, our DFT code and VASP differed by 0.01 eV per atom on average in the coupling's effect on the formation energy.", "The hull is built from a list of measured and predicted phases of these elements, in the same method. Most of those were relaxed by a learned potential and then loosely by DFT, which in a few left the potential's cell as it was.", "In our tests the cohesive energies of 22 transition metals missed by 0.4 eV per atom on average, and a compound carries its elements' errors in proportion.", "The states at the Fermi level are averaged over about 0.1 eV.", "The formation energy is relative to bcc W and diamond Si.", "Our list of phases has no other structure of this formula, so none was compared."], "structure": {"origin_choice": 2, "cell": {"a": 3.168, "c": 5.576}, "sites": [["W", "2c", 0.25, 0.25, 0.1503], ["Si", "2c", 0.25, 0.25, 0.6248]], "relaxed_in": "r²SCAN", "before_relaxation": {"source": "a calculated one, made by putting other elements into a structure from the Materials Project or the Crystallography Open Database and relaxing it with the learned potential PET-OMat", "space_group": "P4/nmm", "origin_choice": 2, "cell": {"a": 3.174, "c": 5.656}, "sites": [["W", "2c", 0.25, 0.25, 0.1514], ["Si", "2c", 0.25, 0.25, 0.625]]}}, "values": {"formation_energy_eV_per_atom": -0.23, "energy_above_hull_meV_per_atom": 6, "cohesive_energy_eV_per_atom": 6.55, "band_gap_eV": 0.0, "states_at_fermi_level_per_eV_per_atom": 0.19, "unenhanced_sommerfeld_coefficient_mJ_per_K2_per_mol_of_atoms": 0.45, "density_g_per_cm3": 12.58, "volume_Å3_per_atom": 13.99, "magnetic_order": "none", "formation_energy_with_spin_orbit_eV_per_atom": -0.213, "band_gap_with_spin_orbit_eV": 0.0, "states_at_fermi_level_with_spin_orbit_per_eV_per_atom": 0.18, "dimensions_of_bonding": 3, "is_polar": false, "nearest_neighbours_Å": {"W–Si": 2.57}, "neighbours": {"W": "6 Si (4 at 2.57, 1 at 2.65 and 1 at 2.93 Å) and 8 W (4 at 2.80 and 4 at 3.17 Å)", "Si": "6 W (4 at 2.57, 1 at 2.65 and 1 at 2.93 Å) and 4 Si at 2.64 Å"}, "lowest_mixture_of_other_formulas": [{"formula": "W3Si4", "space_group": "I4/mmm", "share_of_atoms": 0.7, "formation_energy_eV_per_atom": -0.27, "structure_is_from": "Alexandria"}, {"formula": "W2Si", "space_group": "Fddd", "share_of_atoms": 0.3, "formation_energy_eV_per_atom": -0.158, "structure_is_from": "OQMD"}], "energy_above_that_mixture_meV_per_atom": 6}, "notes_on_the_results": {"notes": ["The relaxed crystal is itself among the listed phases, one from Alexandria.", "No lower state came from starting with parallel spins.", "Its electrons could fill whole bands, but these overlap the next by at least 1.27 eV."]}, "run_times": {"relaxation_and_ground_state": ["The learned potential PET-MAD, first guess at the structure, which DFT may not use (4 atoms): 11 s on 4 vCPUs (Intel Xeon).", "Our DFT code, r²SCAN single point, 4 runs (4 atoms): from 2 s (576 k-points, light settings) to 6 s (576 k-points, spin-polarised, light settings) on 4 vCPUs, summing to 16 s.", "Our DFT code, r²SCAN relaxation, 2 runs (4 atoms, 6 steps): 7 s (648 k-points) and 17 s (3,600 k-points) on 4 vCPUs (Intel Xeon).", "Our DFT code, r²SCAN single point with band energies (4 atoms, 720 k-points, bands at 342 k-points): 7 s on 4 vCPUs (Intel Xeon 6975P-C).", "Our DFT code, r²SCAN single point with density of states (4 atoms, 2,744 k-points): 16 s on 4 vCPUs (Intel Xeon Platinum 8375C).", "Our DFT code, r²SCAN+SOC single point with density of states (4 atoms, 2,744 k-points): 19 s on 4 vCPUs (Intel Xeon 6975P-C).", "Together these used 6.2 vCPU-minutes."]}}